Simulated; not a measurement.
{"step": "Ru(CH2C(CH)CH2)(cymene)* → Ru(cymene)* + CH2C(CH)CH2*", "abbreviations": {"cymene": "p-cymene, C10H14"}, "face": "Ru(0001)", "about": "Part of a network of reactions for the thermal atomic layer deposition of Ru on itself. The slab was cut from the crystal at rev-vdW-DF2's lattice (a = 2.711, c = 4.276 Å), and is 6.4 Å thick, with its lowest 50% of atoms held. In rev-vdW-DF2's tests of this slab with Cl, CO and an adatom, a finer k-mesh than the energies' moved an energy of adsorption by up to 0.01 eV (0.5%), a wider cell (where the site was the same) by 0.01 eV (0.6%), and more held layers by 0.07 eV (3.3%), where the percentages are of those energies' mean size.", "method": "Plane-wave PAW DFT in our DFT code. rev-vdW-DF2 made the structures and vibrations, from starts that learned potentials proposed, and r²SCAN+rVV10, optB88-vdW and RPBE are single points on those structures. optB88-vdW is close kin to rev-vdW-DF2, so their agreement shows little, and RPBE has no dispersion, so it binds large fragments too weakly. A star marks what is adsorbed. Each fragment is alone in its cell on a clean face, where a film that grows is crowded and rough. Energies are electronic, with no zero-point energy unless they say so. The slab is Ru100, with its lowest 50 atoms held, in a cell of 1.59 nm² by 25 Å, with a dipole correction. Its k-mesh is 2×2 shifted for structures and 3×3 shifted for energies, which are extrapolated from a Gaussian smearing of 0.2 eV. Each energy had a search for lower electronic states. rev-vdW-DF2's also tested for a magnet, and the other methods have spin only where it found one. Wavenumbers are with the slab held still, so by the reduced mass the stretch of a bond to one of its atoms is too low, by up to about half where that atom is much the lighter. Reactants and products are each at their lowest found, and apart, from runs that aren't among those timed here. Atoms count as bonded within 1.22 times the sum of their covalent radii plus 0.1 Å, and hollows of different stacking aren't told apart.", "search": "The learned potential PET-MAD began 32 scans, and refined the lowest, which it also tried at 24 other places. Another learned potential climbed from 32 copies of the lowest tops. DFT tried 2 of the lowest paths, and a lower one may exist. Moves between sites and conformers are taken to be faster than the step. One calculator jumped between all these structures, which is the likely cause of any warning on its trajectory's energy.", "known_errors": ["Against 15 barriers of small molecules on Ru, Rh, Ir and NiAl, derived from measurements (three are those of functionals that match molecular beams, one of them RPBE), the mean absolute error was 0.41 eV (46% of the mean size) in rev-vdW-DF2, 0.50 (55%) in r²SCAN+rVV10, 0.35 (39%) in optB88-vdW and 0.16 (18%) in RPBE. On average rev-vdW-DF2 put the 7 from the gas 0.56 eV (77%) too low, the 5 splittings on the surface 0.29 eV (31%) too low and the 3 recombinations 0.28 eV (22%) too high. In rev-vdW-DF2, 29 differences between them of over 0.2 eV (0.87 on average) were 58% off, and 86% had the right sign. So rev-vdW-DF2 missed our pass mark (0.2 eV and 25%, with differences under 50% off and 85% right in sign). RPBE met it. Trends between faces are barely tested. No measured case had a halogen, a precursor or a large ligand, or was on Mo or a silicide.", "In all 26 whole reactions that were checked against tabulated enthalpies (of metal halides, carbonyls and RuO₄), all four methods put the way from the gaseous precursor to the film too far uphill, by a mean 1.6 to 1.9 eV a molecule (47% to 57% of the mean size). Their spread doesn't show this error, and how it's shared among the steps is unknown.", "A random 162 steps were searched again on PET-MAD alone, about three times as hard and from another seed. In rev-vdW-DF2 its top was over 0.1 eV lower (about 14% of a typical barrier) in 24, and that much higher in 11. Only 10 of the lower ones were converged saddles that lead to the products, and those were at most 0.5 eV lower.", "As a test of the program alone, VASP made r²SCAN+rVV10 single points on the same structures for 1099 steps of smaller fragments without spin. Its barriers differed from our DFT code's by a mean 0.004 eV (0.6% of their mean size), and by at most 0.03."], "outcome": "The top is a saddle that was converged on DFT's forces, with a negative curvature along its mode. DFT relaxations from its two sides gave the structures before and after it. Those could stop at 0.05 eV/Å, so either may be a shelf and no true minimum.", "top_above_the_reactants_eV": {"rev-vdW-DF2": 0.38, "r²SCAN+rVV10": 0.38, "optB88-vdW": 0.38, "RPBE": 0.36, "range": "0.02 eV, 5% of their mean size (0.00 eV without RPBE)"}, "reaction_energy_eV": {"rev-vdW-DF2": 0.12, "r²SCAN+rVV10": 0.03, "optB88-vdW": 0.13, "RPBE": -0.07, "range": "0.20 eV, of values near zero (0.10 eV without RPBE)", "signs": "differ, but only by RPBE's"}, "rates": {"about": "By transition-state theory, at kT/h over the highest in free energy of the top and the two sides, with no tunnelling, diffusion or count of equivalent paths. Where two fragments meet, a constant is per site, and is to be multiplied by both coverages. The adsorbate's atoms vibrate harmonically on a rigid slab, with imaginary modes and those under 50 cm⁻¹ raised to that, which understates the entropy of what is loosely bound.", "°C": [200, 300, 400], "forward": {"rev-vdW-DF2_zero_point_change_to_the_top_eV": -0.03, "rev-vdW-DF2_prefactor_over_the_top_at_300_°C_per_s": "5.1e+12", "log10_rate_constant_per_s": {"rev-vdW-DF2": [8.9, 9.6, 10.1], "r²SCAN+rVV10": [9.0, 9.7, 10.2], "optB88-vdW": [8.9, 9.6, 10.1], "RPBE": [9.2, 9.9, 10.3], "range": [0.3, 0.3, 0.2], "range_without_RPBE": [0.1, 0.1, 0.1]}}, "backward": {"rev-vdW-DF2_zero_point_change_to_the_top_eV": -0.01, "rev-vdW-DF2_prefactor_over_the_top_at_300_°C_per_s": "1.9e+12", "log10_rate_constant_per_s": {"rev-vdW-DF2": [9.6, 10.0, 10.4], "r²SCAN+rVV10": [8.7, 9.4, 9.8], "optB88-vdW": [9.7, 10.1, 10.5], "RPBE": [7.8, 8.6, 9.1], "range": [1.9, 1.5, 1.4], "range_without_RPBE": [1.0, 0.7, 0.7]}}}, "in_rev-vdW-DF2": {"apart": {"Ru(CH2C(CH)CH2)(cymene)*": "Ru to 3 Ru; C to 2 Ru; C to 1 Ru (×3)", "Ru(cymene)*": "Ru to 3 Ru", "CH2C(CH)CH2*": "C to 3 Ru; C to 1 Ru (×3)"}, "along_the_path": {"before": {"eV_against_the_top_on_the_structures_mesh": -0.37, "parting_Ru1–C26_Å": 2.1, "bonded": "Ru to 3 Ru; C to 2 Ru; C to 1 Ru (×3)"}, "top": {"eV_against_the_top_on_the_structures_mesh": 0.0, "parting_Ru1–C26_Å": 2.78, "bonded": "Ru to 3 Ru; C to 3 Ru; C to 1 Ru (×3)"}, "after": {"eV_against_the_top_on_the_structures_mesh": -0.07, "parting_Ru1–C26_Å": 3.32, "bonded": "Ru to 4 Ru; C to 3 Ru; C to 1 Ru (×3)"}}, "at_the_top": {"bonds_to_the_slab_Å": {"Ru1–Ru(s)": [2.51, 2.52, 2.71], "C26–Ru(s)": [2.01, 2.29, 2.32], "C28–Ru(s)": [2.19], "C29–Ru(s)": [2.19], "C32–Ru(s)": [2.24]}, "own_bonds_Å": {"Ru1–C6": 2.31, "C2–C6": 1.5, "Ru1–C7": 2.22, "C6–C7": 1.43, "Ru1–C9": 2.23, "C7–C9": 1.42, "Ru1–C11": 2.29, "C9–C11": 1.43, "C11–C12": 1.51, "C12–C14": 1.54, "C12–C18": 1.52, "Ru1–C22": 2.3, "C11–C22": 1.42, "Ru1–C24": 2.29, "C6–C24": 1.42, "C22–C24": 1.42, "C26–C28": 1.47, "C28–C29": 1.47, "C28–C32": 1.43}, "bader_charge_e": -0.39, "bader_charges_e": {"Ru1": 0.33, "C2": 0.03, "C6": -0.04, "C7": -0.08, "C9": -0.1, "C11": -0.05, "C12": 0.07, "C14": 0.03, "C18": 0.01, "C22": -0.08, "C24": -0.09, "C26": -0.41, "C28": -0.06, "C29": -0.16, "C32": -0.15}, "work_function_eV": {"clean": 5.29, "with_it": 4.11}, "d_band_centre_of_the_bonded_atoms_when_clean_eV": -1.46, "largest_move_of_a_slab_atom_Å": 0.16, "wavenumbers_cm-1": "79i 32 47 60 67 82 100 107 129 146 148 167 188 200 215 247 271 285 299 302 336 352 356 385 390 410 430 444 487 534 575 597 608 639 642 673 715 732 787 818 828 849 867 873 899 902 910 921 943 957 965 986 999 1011 1038 1071 1092 1103 1119 1139 1182 1195 1256 1256 1263 1288 1298 1339 1351 1361 1364 1366 1391 1422 1424 1426 1427 1433 1445 1448 1457 1470 1505 2545 2769 2901 2928 2938 2967 2968 2983 3001 3004 3006 3014 3017 3038 3048 3072 3079 3086 3103", "structure_Å": "Ru1 0.00 0.00 2.02; C2 2.03 2.04 3.96; H3 2.06 2.80 3.16; H4 2.02 2.57 4.93; H5 2.96 1.45 3.91; C6 0.82 1.17 3.84; C7 -0.42 1.70 3.39; H8 -0.48 2.75 3.08; C9 -1.59 0.90 3.30; H10 -2.53 1.34 2.95; C11 -1.55 -0.49 3.63; C12 -2.83 -1.30 3.55; H13 -3.30 -1.05 2.57; C14 -3.81 -0.86 4.65; H15 -3.40 -1.08 5.65; H16 -4.76 -1.39 4.54; H17 -4.02 0.22 4.59; C18 -2.62 -2.81 3.59; H19 -3.57 -3.33 3.41; H20 -1.92 -3.14 2.80; H21 -2.23 -3.15 4.56; C22 -0.31 -1.03 4.05; H23 -0.22 -2.10 4.27; C24 0.86 -0.22 4.13; H25 1.81 -0.68 4.41; C26 1.63 -2.21 1.54; H27 0.82 -2.87 1.99; C28 2.96 -2.42 2.12; C29 3.92 -1.31 2.18; H30 4.85 -1.56 2.71; H31 3.49 -0.37 2.53; C32 3.33 -3.79 2.32; H33 2.56 -4.51 2.61; H34 4.34 -4.01 2.69; Ru(s) 1.60 -0.88 0.03; Ru(s) 0.28 1.48 0.02; Ru(s) -1.18 -0.99 0.04; Ru(s) 3.03 -3.35 0.14; Ru(s) 0.27 -3.33 0.03; Ru(s) 4.34 -0.97 0.06"}}, "notes": ["Whatever has over nine atoms other than H is in a wider cell than the rest. Each energy is taken against its own cell's clean slab."], "run_times": ["a search for a fragment's poses with the learned potential PET-MAD (134 atoms): 2,417 s on 16 vCPUs (AMD EPYC).", "a search for a step's saddles with the learned potential PET-MAD (134 atoms): 1,818 s on 16 vCPUs (AMD EPYC).", "rev-vdW-DF2 search for a saddle and its ends in our DFT code, with the learned potential PET-MAD choosing the steps (134 atoms): 1,748 s on 16 vCPUs (AMD EPYC).", "rev-vdW-DF2 relaxation of a slab in our DFT code (100 atoms): 82 s on 16 vCPUs (AMD EPYC).", "rev-vdW-DF2 single point on a slab in our DFT code, with a search for lower electronic states, 3 runs (100 to 134 atoms): 47 to 1,269 s each on 16 vCPUs (AMD EPYC).", "r²SCAN+rVV10 single point on a slab in our DFT code, with a search for lower electronic states, 2 runs (100 to 134 atoms): 266 to 522 s each on 16 vCPUs (AMD EPYC).", "optB88-vdW single point on a slab in our DFT code, with a search for lower electronic states, 2 runs (100 to 134 atoms): 78 to 210 s each on 16 vCPUs (AMD EPYC).", "RPBE single point on a slab in our DFT code, with a search for lower electronic states, 2 runs (100 to 134 atoms): 54 to 146 s each on 16 vCPUs (AMD EPYC).", "searches for saddles and their ends with a learned potential, and not DFT (134 atoms): 30 s on one shared H100.", "rev-vdW-DF2 force constants of an adsorbate by finite differences in our DFT code, 6 runs (134 atoms): 1,614 to 2,475 s each on 16 vCPUs (AMD EPYC, Intel Xeon)."]}